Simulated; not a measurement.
{"formula": "Sr2ZnPtO6", "space_group": "I4/m", "property": "electric field gradients and quadrupole couplings", "method": {"name": "r²SCAN", "program": "dft", "known_error": "In our tests on 74 crystals, none a known magnet or with a U, 83 quadrupole couplings lay typically 10% from the measured ones, but small ones can be far off, and in four salts with nearly degenerate d orbitals Fe's Mössbauer splittings were mostly 1.6 to 3 times too large."}, "notes": ["The gradients are for atoms at rest. Vzz is the tensor's principal value of largest size. A coupling is the size of eQVzz/h, for the isotope's tabulated quadrupole moment Q (Stone, IAEA, INDC(NDS)-0833, 2021). A site's number counts its element's sites in the structure's order.", "Spin–orbit coupling is left out, which can move the gradients at and beside Pt. In our tests it moved some heavy elements' by next to nothing, and Bi's in Bi₂Se₃ by over half.", "The gradients are those of the magnetic state, whose order, uneven filling of the orbitals or slight distortion can give a site a gradient or an asymmetry that the structure's symmetry forbids. Where it makes a site's atoms differ, the largest is given. An NQR line leaves out the hyperfine field of that order, which would split it.", "The remaining notes are on the crystal's structure and ground state.", "Without a U, r²SCAN can turn an insulating oxide or halide with moments into a metal.", "The magnetic orders were compared without spin–orbit coupling, which is strong on Pt, and can change which is lowest.", "r²SCAN can give a metal moments that are too large, or that the real one lacks, and can choose the wrong order."], "caution": "Some of these results are doubtful; see the notes after them.", "values": {"sites": {"Sr": {"Vzz_1e21_V_per_m2": -4.54, "asymmetry": 0.0, "isotope": "87Sr", "quadrupole_coupling_size_MHz": 33.5, "highest_NQR_line_MHz": 5.58}, "Zn": {"Vzz_1e21_V_per_m2": 2.17, "asymmetry": 0.0, "Vzz_axis": "along c (towards a neighbouring O)", "isotope": "67Zn", "quadrupole_coupling_size_MHz": 6.4, "highest_NQR_line_MHz": 1.92}, "Pt": {"Vzz_1e21_V_per_m2": null}, "O1": {"Vzz_1e21_V_per_m2": 12.2, "asymmetry": 0.0, "isotope": "17O", "quadrupole_coupling_size_MHz": 7.57, "highest_NQR_line_MHz": 2.27}, "O2": {"Vzz_1e21_V_per_m2": 11.9, "asymmetry": 0.12, "isotope": "17O", "quadrupole_coupling_size_MHz": 7.38, "highest_NQR_line_MHz": 2.21}}}, "structure": {"cell": {"a": 5.529, "c": 8.111}, "sites": [["Sr", "4d", 0, 0.5, 0.25], ["Zn", "2a", 0, 0, 0], ["Pt", "2b", 0, 0, 0.5], ["O", "4e", 0, 0, 0.2579], ["O", "8h", 0.2083, 0.3026, 0]], "relaxed_in": "r²SCAN", "starting_structure": "a calculated one from the Open Quantum Materials Database"}, "ground_state": {"method": "r²SCAN", "program": "dft", "energy_above_hull_meV_per_atom": 34, "magnetic_order": "ferromagnetic"}, "notes_on_the_results": {"notes": ["In 10²¹ V/m², Vzz comes out as −2.1 (asymmetry 0.00) at Pt. That isn't given as a value, since it's what is left of large parts that cancel, on which our codes have disagreed.", "At Sr, O1 and O2, a coarser mesh of k-points may change the gradient by up to a quarter, or by 0.04 × 10²¹ V/m² where it is small.", "The remaining notes are on the crystal's structure and ground state.", "By the formula's charges, its Pt has four 5d electrons, and in an octahedron spin–orbit coupling usually leaves such an ion with no moment (J = 0). So the real crystal may well have no moments on Pt, and no order of them. In our tests K₂OsBr₆ and Ba₂YIrO₆ kept their moments even with the coupling, though both are really non-magnetic (Warzanowski et al., doi:10.1103/PhysRevB.108.125120, 2023; and Hammerath et al., arXiv:1707.06027, 2017)."]}, "run_times": {"this_property": ["r²SCAN single point with electric field gradients, 2 runs (10 atoms, spin-polarised): 32 s (12×12×12 k-mesh) and 53 s (15×15×15 k-mesh) on 16 vCPUs (AMD EPYC)."]}}